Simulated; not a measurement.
{"formula": "Ba2SrCu3O6", "space_group": "P4/mmm", "property": "relaxed structure and formation energy", "method": {"name": "r²SCAN+U (U = 3 eV on Cu)", "program": "dft", "known_error": "On oxides, oxysalts and halides of mono- and divalent Cu in our tests, each left out of the fit of its elements' energies, it missed measured formation enthalpies by 0.02 eV per atom on average. Its competing phases and elements may have used any of our builds. Put on one zero, their energies agreed within 0.13 meV per atom in nine of ten, but about one magnetic run in fifty ended in another state."}, "notes": ["A learned potential took the relaxation's first steps, and DFT finished it. No distortion of lower symmetry was looked for, except any that an order of spins or orbitals brings, so the crystal may be unstable against one.", "The hull is built from a list of measured and predicted phases of these elements, in the same method. Most of those were relaxed by a learned potential and then loosely by DFT, which in a few left the potential's cell as it was.", "The energies of the metals with a U, and of O₂, F₂ and Cl₂, each have a shift that is fitted to measured formation enthalpies.", "The states at the Fermi level are averaged over about 0.1 eV.", "A label such as Cu1 counts that element's sites, in the structure's order.", "The formation energy is relative to bcc Ba, fcc Sr (ferromagnetic in r²SCAN, unlike the real metal; the moments lower that metal by about 8 meV per Sr atom), Cu's fitted energy and O₂'s fitted energy.", "Our list of phases has no other structure of this formula, so none was compared.", "r²SCAN+U can choose the wrong magnetic order, or give one to a crystal that really has none."], "caution": "Some of these results are doubtful; see the notes after them.", "values": {"formation_energy_eV_per_atom": -1.888, "energy_above_hull_meV_per_atom": 52, "band_gap_eV": 0.0, "states_at_fermi_level_per_eV_per_atom": 0.39, "unenhanced_sommerfeld_coefficient_mJ_per_K2_per_mol_of_atoms": 0.93, "density_g_per_cm3": 5.82, "volume_Å3_per_atom": 15.42, "magnetic_order": "antiferromagnetic", "kind_of_order_is_decided_in_this_method": true, "net_moment_μB_per_formula_unit": 0.0, "dimensions_of_bonding": 3, "is_polar": false, "nearest_neighbours_Å": {"Cu–O": 1.77, "Sr–O": 2.59, "Ba–O": 2.77}, "neighbours": {"Ba": "8 O (4 at 2.77 and 4 at 2.83 Å)", "Sr": "8 O at 2.59 Å [distorted SrO₈ cube]", "Cu1": "2 O at 1.77 Å (180° apart)", "Cu2": "5 O (4 at 1.94 and 1 at 2.62 Å) [CuO₄ square]", "O1": "2 Cu at 1.77 and 2.62 Å and 4 Ba at 2.83 Å", "O2": "2 Cu at 1.94 Å (177° apart), 2 Sr at 2.59 Å and 2 Ba at 2.77 Å"}, "shortest_distances_of_other_pairs_Å": {"Sr–Cu": 3.26, "Ba–Cu": 3.35, "Cu–Cu": 3.54, "Ba–Sr": 3.69, "Ba–Ba": 3.88, "Sr–Sr": 3.88}, "lowest_mixture_of_other_formulas": [{"formula": "BaCuO2", "space_group": "Cmcm", "share_of_atoms": 0.667, "formation_energy_eV_per_atom": -1.914, "structure_is_from": "the Materials Project"}, {"formula": "SrCuO2", "space_group": "Cmcm", "share_of_atoms": 0.333, "formation_energy_eV_per_atom": -1.993, "structure_is_from": "the Materials Project"}], "energy_above_that_mixture_meV_per_atom": 52}, "structure": {"cell": {"a": 3.879, "c": 12.301}, "sites": [["Ba", "2g", 0, 0, 0.2999], ["Sr", "1a", 0, 0, 0], ["Cu", "1d", 0.5, 0.5, 0.5], ["Cu", "2h", 0.5, 0.5, 0.1437], ["O", "2h", 0.5, 0.5, 0.3564], ["O", "4i", 0, 0.5, 0.1393]], "relaxed_in": "r²SCAN+U (U = 3 eV on Cu)", "before_relaxation": {"source": "a calculated one, made by putting other elements into a structure from the Materials Project or the Crystallography Open Database and relaxing it with the learned potential PET-OMat", "space_group": "P4/mmm", "cell": {"a": 3.899, "c": 12.577}, "sites": [["Ba", "2g", 0, 0, 0.3003], ["Sr", "1a", 0, 0, 0], ["Cu", "1d", 0.5, 0.5, 0.5], ["Cu", "2h", 0.5, 0.5, 0.1415], ["O", "2h", 0.5, 0.5, 0.3587], ["O", "4i", 0, 0.5, 0.1379]]}}, "notes_on_the_results": {"notes": ["Through its 8 O, Ba shares faces with 4 Ba, 1 Sr and 4 Cu, and corners with 4 Ba, 4 Sr and 4 Cu. Through its 8 O, Sr shares faces with 2 Ba, edges with 4 Sr and 8 Cu, and corners with 8 Ba. Through its 2 O, Cu1 shares corners with 8 Ba and 2 Cu (Cu–O–Cu 180°). Through its 5 O, Cu2 shares faces with 4 Ba, edges with 4 Sr, and corners with 5 Cu (Cu–O–Cu 177 to 180°).", "Occupations of the d shells' natural orbitals, out of 1 for each spin, with U = 3 eV on Cu: Cu1, majority 1.00 × 4, 0.87 and minority 1.00 × 2, 0.91 × 2, 0.87; Cu2, majority 1.00 × 3, 0.98, 0.93 and minority 1.00 × 3, 0.97, 0.48.", "The electrons with a U may settle in several states, and this is the lowest that a search found in this cell.", "Its Fermi level lies about 0.4 eV below a gap of about 0.6 eV, with 2 holes between them for every 24 atoms.", "The crystal comes out as a metal with its U, which suits insulators: a U favours moments, and an order of charges or orbitals that would open a gap can be missed."]}, "run_times": {"relaxation_and_ground_state": ["r²SCAN+U single point, 15 runs: from 15 s (12 atoms, 50 k-points, spin-polarised) to 40 s (24 atoms, 72 k-points, spin-polarised, light settings) on 4 vCPUs (AMD EPYC), summing to 6.8 min.", "r²SCAN+U single point, 8 runs (spin-polarised): from 15 s (24 atoms, 64 k-points, light settings) to 59 s (24 atoms, 72 k-points, light settings) on 16 vCPUs (AMD EPYC), summing to 4.4 min.", "r²SCAN+U search for the lowest filling of the orbitals, 2 runs (spin-polarised, light settings): 17 s (24 atoms, 9 k-points) and 45 s (12 atoms, 16 k-points) on 4 vCPUs (AMD EPYC).", "r²SCAN+U relaxation, 2 runs (spin-polarised): 19 s (12 atoms, 196 k-points, 5 steps) and 33 s (24 atoms, 100 k-points, 6 steps) on 16 vCPUs (AMD EPYC).", "r²SCAN+U single point, 2 runs (24 atoms, 25 k-points, spin-polarised, light settings): 22 to 23 s each on 4 vCPUs (AMD EPYC).", "r²SCAN+U single point with band energies (24 atoms, 243 k-points, bands at 65 k-points, spin-polarised): 50 s on 16 vCPUs (AMD EPYC).", "Together these used 2.2 vCPU-hours."]}}